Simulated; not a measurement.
{"property": "capture of carriers at a defect's level", "host": "α-Al₂O₃", "formula": "Al2O3", "space_group": "R-3c", "defect": "C on a site of Al next to C on a site of O", "symbol": "C_Al–C_O", "level": "(+2/+1)", "series": ["Capture at the levels of C_Al–C_O in α-Al₂O₃", "Capture at the (+2/+1) level of C_Al in α-Al₂O₃, alone and with a neighbouring defect", "Capture at the (+2/+1) level of C_O in α-Al₂O₃, alone and with a neighbouring defect"], "method": "Every value is calculated by DFT, and not measured, in our plane-wave PAW DFT code. Each is under its method's name: the screened hybrid HSE06; DD-r²SCAN, which is r²SCAN with a share of 1/ε∞ = 0.322 of unscreened exact exchange; the middle-range hybrid HISS; or plain r²SCAN, whose gap is too narrow. The cell has 190 sites, on r²SCAN's lattice, with one mean-value k-point and smooth cutoffs centred on 510 eV (HSE06 and HISS) and 540 eV (DD-r²SCAN and r²SCAN). Each charge's start came from a search of many sites, shapes and spins in r²SCAN and HSE06, on an earlier build. HSE06 relaxed those starts. To find two states that a downhill path joins, one charge's structure is then given the other charge and relaxed. Each method relaxed both states at those spins, and followed each along the line through the minima, with closed shells kept unpolarised. Lower electronic states were searched for at both minima's structures, and not at the other points. The points take a looser SCF tolerance than the default, which moved a test's energy by under 0.2 meV. Where the carrier leaves its orbital on the defect, the difference of the two curves is extended as a straight line. Levels have Kumagai and Oba's correction (Phys. Rev. B 89, 195205), and count from that method's own band edges. The ions beyond the cell are added, as a second vibration that a point charge displaces, to the relaxation energies, Huang–Rhys factors, light, barriers and cross-sections. Cross-sections follow Alkauskas, Yan and Van de Walle (Phys. Rev. B 90, 075202), on each method's anharmonic curves. All take HSE06's electron–phonon coupling with the bands within 26 meV of the edge, uncorrected for the cell's charge, and a point charge's Sommerfeld factor at HSE06's harmonic mean mass. That analysis is by our own code. There is no spin–orbit coupling, dispersion term, vibrational entropy or narrowing of the gap by vibrations.", "lab_check": {"result": "This kind missed most of the marks that were set before it was compared with measurements. Only its levels passed. The figures are HSE06's, mostly for Si, Ge and GaN, and no gate oxide or silicon nitride was checked.", "levels": "Passed in HSE06 and DD-r²SCAN, and missed in the other two. 55 of 57 were found, and missed by 0.13 eV on average (10% of the gap), and by up to 0.67. DD-r²SCAN's missed by 0.13, HISS's by 0.18 and r²SCAN's by 0.28. Differences within a host missed by 0.14 eV, which is 90% of their mean size, though those over 0.2 eV had the right sign in 93% of pairs. The only three in oxides (Ga₂O₃ and ZnO) were all about 0.4 eV too shallow (34 to 71% of their depth). HSE06's gaps of GaN and AlN are 8% too narrow, and the other hybrids' 5 to 16% too wide. Oxides' gaps may be further off.", "relaxation_energies": "Missed. 20 were too large by 0.17 eV on average (53% of the measured mean), as an offset and not a factor, and the other hybrids' were larger still. In GaN about 0.07 eV of that comes from how the measured ones are defined. Changes within a host were good to 28%, and those over 0.1 eV had the right sign in 96% of pairs. Ten phonon energies were 37% too low, largely as they leave out the ions beyond the cell.", "light": "Missed. All 16 energies were too low, by 0.45 eV on average (17%; DD-r²SCAN's missed by 12% and HISS's by 11%) and by up to 1.3 in ZnO, though changes over 0.2 eV within a host all had the right sign. Ten widths in GaN were within 11% on average, but their order was unreliable.", "cross_sections": "Missed badly. 30 of 44 got a value. The 16 that release under three times their relaxation energy were off by a median factor of 10, and by up to 10⁵. The other 14 were off by a median factor of about 6,000, and by up to 10¹⁰ or more, nearly all too low, as were all 7 at attractive centres.", "barriers": "Missed. The cross-sections' own had a value for only 11, which missed by 0.02 eV on average, or as much as their size. Of the 16 classical barriers on the curves, 8 were under 0.1 eV, and the rest were 0.12 to 2.3 eV. So a high barrier or a small cross-section here doesn't show that the real capture is slow."}, "known_error": "A random sample, of 69 levels of 25 defects, was repeated in HSE06 in a cell about twice as large, at one k-point. In gaps over 2 eV the levels moved by 0.3% of the gap on average, the relaxation energies by 1.5% of their mean and the barriers by 5% of theirs. In narrower gaps those were 1.3%, 7% and 27%, the last mostly in a few cases. Cross-sections typically moved under twofold, but at worst by over 10⁵ (in Ge). By the later, fuller set of those repeats, about one in nine distances between the minima, and one in seven Huang–Rhys factors, moved by 10% or more. Searching 26 crossings in all coordinates changed their barriers by about 20% of their mean, and lowered 5 by over 0.1 eV. In a small cell, VASP's HSE06 repeated 172 sums of the two relaxation energies to 0.3% of their mean in the wider gaps, and to 0.5% in the narrower. In one more it ended in another electronic state, and was 55% higher. A barrier that rests on an extended curve is rough. Searching 61 defects again, with three times the random moves, found a lower state at 7 of their 183 stable charges (4%).", "definitions": "Q is the mass-weighted distance along the straight line from the higher charge's minimum (x = 0) to the lower's (x = 1). A charge's relaxation energy is its energy at the other's structure above its own minimum. Its phonon energy is from the cell's curvature along Q about that minimum, and its Huang–Rhys factor counts the phonons in its relaxation. A barrier on the curves is the least classical energy at which the two states meet, with the carrier at its band's edge. Tunnelling or a crossing off the line can make a real activation energy far lower, and a repulsive centre's field adds to it. Marcus's is (released − λ)²/4λ, for the mean relaxation energy λ, where the two are within twofold. A capture is inverted if it releases more than the final charge's relaxation energy. Light's energies are vertical ones, between the level and that band's edge. They're given where they lie in the gap and both charges keep the carrier on the defect, and don't show that it glows. A width is at half height, for a Gaussian. It takes one vibration along the line for all those in the cell, and so is narrower than they would give wherever soft and stiff ones both take part. A cross-section is for direct capture by many phonons alone, into one final structure, and is the coefficient over √(3kT/m), with the density-of-states mass. It leaves out capture through excited or hydrogen-like states, other vibrations, Auger capture and light, so a real one can be far larger. The carrier is taken to be in its band, though many oxides trap holes by themselves. A host's atom between the sites, with an empty site beside it, has sometimes just swung aside by about 1 Å, with its bonds whole. A small v is a vacancy.", "notes_with_values_in_HSE06_unless_they_name_another_method": ["Some of these results are doubtful; see the notes after them."], "band_gap_eV": {"HSE06": 8.11, "DD-r²SCAN": 10.15, "HISS": 9.45, "r²SCAN": 7.15}, "level_above_valence_band_eV": {"HSE06": 2.73, "DD-r²SCAN": 3.89, "HISS": 3.4, "r²SCAN": 1.97}, "distance_between_the_minima_u½Å": {"HSE06": 1.57, "DD-r²SCAN": 1.6, "HISS": 1.59, "r²SCAN": 1.55}, "longest_move_of_an_atom_Å": {"HSE06": 0.21, "DD-r²SCAN": 0.2, "HISS": 0.2, "r²SCAN": 0.22}, "part_of_each_relaxation_energy_from_ions_beyond_the_cell_eV": 0.39, "states": [{"charge": 2, "net_spin_μB": 1, "structure_in_HSE06": "One C lies between the sites, with 1 O at 1.42 Å, 1 C at 1.44 Å and 1 Al at 2.21 Å. One C lies 0.65 Å from a 6-fold site of Al, with 2 O at 1.29 to 1.30 Å and 1 C at 1.44 Å. A 4-fold site of O is empty, 1.07 Å from the C and 1.93 Å from the C. Those two atoms are 1.44 Å apart.", "relaxation_energy_eV": {"HSE06": 1.49, "DD-r²SCAN": 1.62, "HISS": 1.62, "r²SCAN": 1.42}, "phonon_energy_meV": {"HSE06": 61, "DD-r²SCAN": 64, "HISS": 64, "r²SCAN": 61}, "Huang_Rhys_factor": {"HSE06": 21.0, "DD-r²SCAN": 23.0, "HISS": 23.0, "r²SCAN": 20.0}}, {"charge": 1, "net_spin_μB": 0, "structure_in_HSE06": "One C lies 0.87 Å from a 4-fold site of O, with 1 C at 1.40 Å, 1 O at 1.54 Å and 2 Al at 2.07 to 2.21 Å. One C lies 0.70 Å from a 6-fold site of Al, with 2 O at 1.32 to 1.34 Å and 1 C at 1.40 Å. Those two atoms are 1.40 Å apart.", "relaxation_energy_eV": {"HSE06": 1.55, "DD-r²SCAN": 1.65, "HISS": 1.64, "r²SCAN": 1.53}, "phonon_energy_meV": {"HSE06": 63, "DD-r²SCAN": 65, "HISS": 65, "r²SCAN": 63}, "Huang_Rhys_factor": {"HSE06": 22.0, "DD-r²SCAN": 23.0, "HISS": 23.0, "r²SCAN": 22.0}}], "electron_capture": {"reaction": "C_Al–C_O(+2) + e⁻ → C_Al–C_O(+1)", "centre": "attractive", "energy_released_eV": {"HSE06": 5.38, "DD-r²SCAN": 6.26, "HISS": 6.04, "r²SCAN": 5.18}, "barrier_on_the_curves_eV": {"HSE06": "over 2.5", "DD-r²SCAN": "over 2.5", "HISS": "over 2.5"}, "Marcus's_barrier_eV": {"HSE06": 2.46, "DD-r²SCAN": "over 2.5", "HISS": "over 2.5", "r²SCAN": 2.32}, "emitted_light_eV": {"HSE06": 3.83, "DD-r²SCAN": 4.61, "HISS": 4.4, "r²SCAN": 3.65}, "its_width_at_0_K_eV": {"HSE06": 0.8, "DD-r²SCAN": 0.82, "HISS": 0.82, "r²SCAN": 0.8}, "absorbed_light_that_frees_the_carrier_eV": {"HSE06": 6.87, "DD-r²SCAN": 7.88, "HISS": 7.66, "r²SCAN": 6.6}, "doubts_on_the_cross_section": "In HSE06 the capture releases over three times its relaxation energy, where one vibration gives far too little, and other routes usually take over. An attractive centre often captures much faster through its hydrogen-like states.", "direct_multiphonon_cross_section_at_300_K_cm²": {"HSE06": "under 1e-24", "DD-r²SCAN": "under 1e-24", "HISS": "under 1e-24", "r²SCAN": "under 1e-24"}, "in_HSE06": {"coupling_eV_per_u½Å": 0.02, "coupling_taken_at": "C_Al–C_O(+1)", "Sommerfeld_factor_at_300_K": 20.0}}, "hole_capture": {"reaction": "C_Al–C_O(+1) + h⁺ → C_Al–C_O(+2)", "centre": "repulsive", "energy_released_eV": {"HSE06": 2.73, "DD-r²SCAN": 3.89, "HISS": 3.4, "r²SCAN": 1.97}, "barrier_on_the_curves_eV": {"r²SCAN": 0.06}, "Marcus's_barrier_eV": {"HSE06": 0.24, "DD-r²SCAN": 0.78, "HISS": 0.48, "r²SCAN": 0.04}, "emitted_light_eV": {"HSE06": 1.24, "DD-r²SCAN": 2.27, "HISS": 1.79, "r²SCAN": 0.55}, "its_width_at_0_K_eV": {"HSE06": 0.76, "DD-r²SCAN": 0.81, "HISS": 0.81}, "absorbed_light_that_frees_the_carrier_eV": {"HSE06": 4.28, "DD-r²SCAN": 5.54, "HISS": 5.05, "r²SCAN": 3.5}, "direct_multiphonon_cross_section_at_300_K_cm²": {"HSE06": 1.7e-21, "DD-r²SCAN": "under 1e-24", "HISS": 3.2e-23, "r²SCAN": 9.4e-20}, "in_HSE06": {"coupling_eV_per_u½Å": 0.0063, "coupling_taken_at": "C_Al–C_O(+2)", "Sommerfeld_factor_at_300_K": 0.0013, "coefficient_at_300_K_cm³_per_s": 1.4e-14, "cross_section_cm²": {"150 K": 1.6e-22, "450 K": 7.7e-21}, "its_activation_energy_near_300_K_eV": 0.09}}, "agreement_between_methods": {"the_level_lies": {"in the gap's lower half": "HSE06, DD-r²SCAN, HISS and r²SCAN"}, "the_lower_barrier_on_the_curves_is": {"the hole's": "HSE06, DD-r²SCAN, HISS and r²SCAN"}, "the_electron's_capture_is": {"inverted": "HSE06, DD-r²SCAN, HISS and r²SCAN"}, "the_hole's_capture_is": {"inverted": "HSE06, DD-r²SCAN, HISS and r²SCAN"}, "range_of_λ_among_the_hybrids_as_percent_of_its_mean": 7}, "atoms_in_HSE06": {"orbital_that_takes_the_carrier": "By Löwdin's projections at x = 0.5 and one k-point, which can make like atoms differ, it has 48% on C1 (mostly p), 11% on O4 (mostly p), 10% on C2 (mostly p) and 5% on O2 (mostly p), and 0% on the half of the atoms that is furthest from the defect.", "bonds_and_near_distances_that_change_most_Å_from_+2_to_+1": ["Al1–C1 2.462 → 2.212", "Al2–C1 2.206 → 2.069", "O3–C1 1.422 → 1.541", "O6–Al2 2.034 → 2.136", "Al1–O7 1.885 → 1.960", "O2–Al4 2.211 → 2.145"], "columns": "atom | place at x = 0, in Å from the defect's middle | move to x = 1, in Å | moments at x = 0 and 1, in μB | Bader charges likewise", "nearest_atoms": ["C1 | -0.24 0.19 -0.45 | -0.12 -0.03 0.17 | 0.46 0.00 | 0.01 -0.48", "C2 | 1.07 0.01 0.10 | -0.13 0.00 0.09 | 0.09 0.00 | 1.52 1.31", "O1 | 1.57 -1.13 0.44 | -0.04 0.00 0.05 | 0.02 0.00 | -1.43 -1.43", "O2 | 1.68 1.14 0.34 | -0.03 0.01 -0.02 | 0.05 0.00 | -1.42 -1.44", "O3 | -0.10 1.10 -1.53 | -0.05 0.01 0.06 | 0.06 0.00 | -1.44 -1.41", "Al1 | -1.58 1.38 1.24 | 0.05 -0.05 -0.05 | 0.03 0.00 | 2.56 2.55", "Al2 | -1.51 -1.50 -1.09 | 0.10 0.06 0.01 | 0.04 0.00 | 2.57 2.56", "Al3 | -1.64 -1.56 1.75 | -0.01 0.01 -0.02 | 0.00 0.00 | 2.58 2.58", "O4 | 0.03 -1.46 -2.00 | 0.03 -0.05 -0.07 | 0.12 0.00 | -1.63 -1.70", "O5 | 2.32 -0.12 -1.92 | 0.01 0.00 -0.01 | 0.00 0.00 | -1.68 -1.69", "O6 | -2.93 -1.43 0.36 | -0.03 -0.01 0.02 | 0.00 0.00 | -1.73 -1.73", "Al4 | 0.80 2.72 -0.95 | -0.02 -0.05 0.01 | 0.01 0.00 | 2.59 2.58"]}, "curves_in_HSE06": {"columns": "x | Q in u½Å | the cell's energy in eV above its own minimum, of C_Al–C_O(+2) | of C_Al–C_O(+1). Brackets mark a point that the curve leaves out, as one charge's electrons are changing their state there or before it, and a dash one that wasn't obtained.", "points": ["-1.51 | -2.36 | 2.605 | 7.032", "-1.11 | -1.74 | 1.404 | 5.033", "-0.73 | -1.15 | 0.603 | 3.410", "-0.36 | -0.56 | 0.142 | 2.108", "0.00 | 0.00 | 0.000 | 1.156", "0.25 | 0.39 | 0.069 | 0.654", "0.50 | 0.79 | 0.276 | 0.293", "0.75 | 1.18 | 0.619 | 0.074", "1.00 | 1.57 | 1.094 | 0.000", "1.35 | 2.11 | 1.958 | 0.143", "1.71 | 2.68 | 3.081 | 0.606", "2.07 | 3.25 | (4.326) | 1.407", "2.44 | 3.83 | – | 2.609"]}, "host_crystal": {"primitive_cell_Å": ["-4.7596 0.0000 0.0000", "2.3798 -4.1219 0.0000", "-2.3798 1.3740 4.3321"], "supercell_matrix": [[-2, -3, -1], [0, 2, -1], [3, 0, -1]], "nearest_image_Å": 12.7, "means_over_directions_in_r²SCAN": {"optical_permittivity": 3.1, "static_permittivity": 10.1, "mean_longitudinal_optical_phonon_meV": 108}, "masses_of_one_band_and_valley_in_HSE06": {"electron": {"density_of_states": 0.38, "harmonic_mean": 0.38}, "hole": {"density_of_states": 2.1, "harmonic_mean": 0.9}}}, "notes_on_the_results": {"notes_with_values_in_HSE06_unless_they_name_another_method": ["In C_Al–C_O(+2), C has left its site.", "C_Al–C_O(+2) is never the lowest charge (a negative U), by at least 0.50 eV: +3 and 0 are equal at 3.09 eV from the valence band's edge.", "C_Al–C_O(+1) is never the lowest charge (a negative U), by at least 0.14 eV: +3 and 0 are equal at 3.09 eV from the valence band's edge."]}, "run_times": ["HSE06 relaxation and search for lower electronic states in our DFT code, 3 runs (190 atoms): 24 to 28 s each on one H100.", "HSE06 in our DFT code: both charges' relaxations, the points of both curves, and the searches for lower electronic states (190 atoms): 153 s on one H100.", "HSE06 relaxation of the perfect supercell, and band edges in the primitive cell, in our DFT code (190 atoms): 22 s on one H200.", "HSE06 electron–phonon couplings with the band edges in our DFT code (190 atoms): 128 s on one H100.", "DD-r²SCAN in our DFT code: both charges' relaxations, the points of both curves, and the searches for lower electronic states (190 atoms): 206 s on one H100.", "DD-r²SCAN relaxation of the perfect supercell, and band edges in the primitive cell, in our DFT code (190 atoms): 14 s on one H200.", "HISS in our DFT code: both charges' relaxations, the points of both curves, and the searches for lower electronic states (190 atoms): 222 s on one H100.", "HISS relaxation of the perfect supercell, and band edges in the primitive cell, in our DFT code (190 atoms): 28 s on one H200.", "r²SCAN in our DFT code: both charges' relaxations, the points of both curves, and the searches for lower electronic states (190 atoms): 691 s on 32 vCPUs (Intel Xeon 6975P-C).", "r²SCAN relaxation of the perfect supercell, and band edges in the primitive cell, in our DFT code (190 atoms): 12 s on 32 vCPUs (AMD EPYC)."]}